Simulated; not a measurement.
{"formula": "K3NaOsO6", "space_group": "R-3c", "property": "electric field gradients and quadrupole couplings", "method": {"name": "r²SCAN", "program": "dft", "known_error": "These runs use's own PAW data, which differ from the ground state's."}, "notes": ["The gradients are for atoms at rest. Vzz is the tensor's principal value of largest size. A coupling is the size of eQVzz/h, for the isotope's tabulated quadrupole moment Q (Stone, IAEA, INDC(NDS)-0833, 2021).", "Spin–orbit coupling is left out, which can move the gradients at and beside Os. In our tests it moved some heavy elements' by next to nothing, and Bi's in Bi₂Se₃ by over half.", "We haven't compared a gradient at Os with measurement, so the known error doesn't cover it.", "The remaining notes are on the crystal's structure and ground state.", "The gap in r²SCAN is typically 20 to 30% too narrow, by our tests."], "structure": {"cell": {"a": 10.171, "c": 11.664}, "sites": [["K", "18e", 0.353, 0, 0.25], ["Na", "6a", 0, 0, 0.25], ["Os", "6b", 0, 0, 0], ["O", "36f", 0.016, 0.1554, 0.407]], "relaxed_in": "r²SCAN", "starting_structure": "a guess, made by putting other elements into another crystal's structure, and relaxing or resizing it with learned potentials"}, "values": {"sites": {"K": {"Vzz_1e21_V_per_m2": -1.9, "asymmetry": 0.67, "isotope": "39K", "quadrupole_coupling_size_MHz": 2.76, "highest_NQR_line_MHz": 1.48}, "Na": {"Vzz_1e21_V_per_m2": -1.59, "asymmetry": 0.0, "isotope": "23Na", "quadrupole_coupling_size_MHz": 4.01, "highest_NQR_line_MHz": 2.0}, "Os": {"Vzz_1e21_V_per_m2": -2.56, "asymmetry": 0.0, "Vzz_axis": "along c", "isotope": "189Os", "quadrupole_coupling_size_MHz": 53.2, "highest_NQR_line_MHz": 26.6}, "O": {"Vzz_1e21_V_per_m2": 2.43, "asymmetry": 0.21, "isotope": "17O", "quadrupole_coupling_size_MHz": 1.5, "highest_NQR_line_MHz": 0.447}}}, "ground_state": {"method": "r²SCAN", "program": "dft", "energy_above_hull_meV_per_atom": 0, "magnetic_order": "none"}, "notes_on_the_results": {"notes": ["By Löwdin's projections in the DFT code, Os's d orbitals hold 5.40 electrons, and dxy + dx²−y² − (dxz + dyz)/2 − dz² is 0.00, with z along the axis of Vzz. These counts move charge from anions to cations, so they compare only between sites with like neighbours, and to about 0.03 electron. A positive imbalance makes Vzz more positive, but uneven p orbitals, which aren't counted, often outweigh it."]}, "run_times": {"this_property": ["r²SCAN single point with electric field gradients (22 atoms, 128 k-points): 24 s on 4 vCPUs (Intel Xeon).", "r²SCAN single point (22 atoms, 128 k-points): 33 s on 4 vCPUs (Intel Xeon).", "Together these used 3.8 vCPU-minutes."]}}